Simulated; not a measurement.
{"formula": "Th2AlH4", "space_group": "I4/mcm", "property": "surface energy and work function", "of": {"face": "(1 0 1)", "terminations": ["H, with H at 0.21 Å beneath it as cut", "Th, with H at 0.28 Å beneath it as cut"]}, "method": {"name": "r²SCAN on a slab", "program": "dft", "known_error": "In our r²SCAN tests, work functions were 0.2 eV too low on average and up to 0.7 (37 faces of 16 crystals), and five elements' mean surface energies within 21% of measurement; compounds' are untested."}, "notes": ["The surface stress is rough: in our test on one face of a metal, it went from 0.8 to 1.9 N/m with the mesh and the thickness.", "The slab's two sides differ, so its energy and stress are their means, and any pair of numbers is in the order of the terminations.", "The slab is bare and stoichiometric. A learned potential (PET-OMat) chose its cut and starting positions, from which r²SCAN relaxed it, with its middle held. A reconstruction may have been missed, and no other thickness was tried.", "The values leave out spin–orbit coupling."], "caution": "Some of these results are doubtful; see the notes after them.", "structure": {"cell": {"a": 7.645, "c": 6.501}, "sites": [["Th", "8h", 0.1646, 0.6646, 0], ["Al", "4a", 0, 0, 0.25], ["H", "16l", 0.1292, 0.6292, 0.35]], "relaxed_in": "r²SCAN", "starting_structure": "a calculated one from the Materials Project", "slab": {"atoms": 42, "thickness_A": 14.9, "surface_cell": {"a": 6.31, "b": 6.31, "gamma": 105.4}}}, "values": {"mean_surface_energy_J_per_m2": 1.14, "work_function_eV": [3.29, 3.0], "mean_tensile_surface_stress_averaged_over_directions_N_per_m": 0.4, "outer_atoms_move_out_from_slab_middle_A": [{"H": -0.55}, {"Th": -0.16}]}, "ground_state": {"method": "r²SCAN", "program": "dft", "energy_above_hull_meV_per_atom": 43, "magnetic_order": "none"}, "notes_on_the_results": {"notes": ["Relaxing forms new Al–H bonds of 1.81 Å in place of severed ones.", "It moves H atoms by up to 1.7 Å, so the values are of a face that has rearranged, and may no longer end as it was cut.", "The cut breaks 20.9 Th–H (2.31 to 2.46 Å), 10.4 Th–Al (3.29 Å), 7.8 Th–Th (3.56 to 3.74 Å) and 2.6 Al–Al (3.25 Å) bonds per nm², besides 10.4 Al–H (3.07 Å) and 2.6 H–H (1.95 Å) contacts, for the two new faces together.", "Another cut of this face gives 1.17 J/m², as the mean of its two sides.", "Another cut of this face gives 1.15 J/m²."]}, "run_times": {"this_property": ["The learned potential PET-OMat, first guess at the structure, which DFT may not use (14 atoms): 7 s on 4 vCPUs (Intel Xeon).", "The learned potential PET-OMat, screening and relaxations of candidate slabs, 3 runs (at most 112 atoms): from 2.1 min (1 face) to 5.7 min (13 faces) on 16 vCPUs, summing to 10 min.", "r²SCAN relaxation in a fixed cell, 6 runs (cell with vacuum): from 47 s (28 atoms, 36 k-points, 6 steps) to 3.9 min (84 atoms, 18 k-points, 14 steps) on 16 vCPUs, summing to 11 min.", "r²SCAN single point, 11 runs: from 13 s (14 atoms, 972 k-points) to 2.7 min (56 atoms, 45 k-points, cell with vacuum) on 16 vCPUs, summing to 13 min.", "Together these used 9.1 vCPU-hours.", "These runs were for 6 cuts of its faces together."]}}